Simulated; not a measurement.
{"formula": "Ti3VC4", "space_group": "I4/mmm", "property": "electric field gradients and quadrupole couplings", "method": {"name": "r²SCAN", "program": "dft", "known_error": "In our tests on 74 crystals, 83 quadrupole couplings of various elements lay typically 10% from the measured ones, and within 25% four times in five, though small ones can be far off."}, "notes": ["The gradients are for atoms at rest. Vzz is the tensor's principal value of largest size. A coupling is the size of eQVzz/h, for the isotope's tabulated quadrupole moment Q (Stone, IAEA, INDC(NDS)-0833, 2021). A site's number counts its element's sites in the structure's order."], "caution": "The crystal's structure or ground state is in some doubt; see the notes after the results.", "structure": {"cell": {"a": 4.28, "c": 8.551}, "sites": [["Ti", "2a", 0, 0, 0], ["Ti", "4d", 0, 0.5, 0.25], ["V", "2b", 0, 0, 0.5], ["C", "4c", 0, 0.5, 0], ["C", "4e", 0, 0, 0.2524]], "relaxed_in": "r²SCAN", "starting_structure": "a calculated one from the Alexandria database"}, "values": {"sites": {"Ti1": {"Vzz_1e21_V_per_m2": -0.13, "asymmetry": 0.0, "isotope": "49Ti", "quadrupole_coupling_size_MHz": 0.802, "highest_NQR_line_MHz": 0.172}, "Ti2": {"Vzz_1e21_V_per_m2": 0.6, "asymmetry": 0.0, "isotope": "49Ti", "quadrupole_coupling_size_MHz": 3.6, "highest_NQR_line_MHz": 0.772}, "V": {"Vzz_1e21_V_per_m2": -1.56, "asymmetry": 0.0, "Vzz_axis": "along c (towards a neighbouring C)", "isotope": "51V", "quadrupole_coupling_size_MHz": 1.96, "highest_NQR_line_MHz": 0.421}, "C1": {"Vzz_1e21_V_per_m2": 0.4, "asymmetry": 0.01}, "C2": {"Vzz_1e21_V_per_m2": 0.17, "asymmetry": 0.0}}}, "ground_state": {"method": "r²SCAN", "program": "dft", "energy_above_hull_meV_per_atom": 21, "magnetic_order": "none"}, "notes_on_the_results": {"notes": ["By Löwdin's projections, V's d orbitals hold 3.68 electrons, and dxy + dx²−y² − (dxz + dyz)/2 − dz² is −0.03, with z along the axis of Vzz. These counts move charge from anions to cations, so they compare only between sites with like neighbours, and to about 0.03 electron. A positive imbalance makes Vzz more positive, but uneven p orbitals, which aren't counted, often outweigh it.", "At Ti1, Ti2, C1 and C2, a coarser mesh of k-points may change the gradient by up to a quarter, or by 0.04 × 10²¹ V/m² where it is small.", "The remaining notes are on the crystal's structure and ground state.", "Another structure of this formula, one from Alexandria in space group Cmmm, lies 7 meV per atom below the crystal."]}, "run_times": {"this_property": ["r²SCAN single point with electric field gradients (8 atoms, 5,488 k-points): 11 s on 16 vCPUs (AMD EPYC).", "r²SCAN single point with electric field gradients (8 atoms, 15×15×15 k-mesh): 23 s on 4 vCPUs (AMD EPYC).", "r²SCAN single point (8 atoms, 1,024 k-points): 10 s on 4 vCPUs (AMD EPYC).", "Together these used 5.1 vCPU-minutes."]}}